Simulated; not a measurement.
{"formula": "ThGeSe", "space_group": "I4/mmm", "property": "relaxed structure and formation energy", "method": {"name": "r²SCAN", "program": "our DFT code", "known_error": "On compounds other than oxides and halides in our tests, it missed measured formation enthalpies by 0.06 eV per atom and volumes by 1.6% on average. Its competing phases and elements may have used any of our builds. Put on one zero, their energies agreed within 0.13 meV per atom in nine of ten, but about one magnetic run in fifty ended in another state."}, "notes": ["A learned potential took the relaxation's first steps, and DFT finished it. No distortion of lower symmetry was looked for, except any that an order of spins or orbitals brings, so the crystal may be unstable against one.", "The values with spin–orbit coupling rest on a further run, with no atom moved. All the others leave it out. In our tests on ThN and ThTe, the coupling raised the formation energy by 0.01 eV per atom in our DFT code, but by 0.06 and 0.03 in VASP.", "The hull is built from a list of measured and predicted phases of these elements, in the same method. Most of those were relaxed by a learned potential and then loosely by DFT, which in a few left the potential's cell as it was.", "In our tests the cohesive energies of Th to Cm missed by up to 1 eV per atom.", "The states at the Fermi level are averaged over about 0.1 eV.", "The formation energy is relative to fcc Th, diamond Ge and trigonal Se.", "Our list of phases has no other structure of this formula, so none was compared.", "Thorium has no stable isotope, so this crystal is radioactive."], "structure": {"cell": {"a": 4.064, "c": 17.623}, "sites": [["Th", "4e", 0, 0, 0.1323], ["Ge", "4c", 0, 0.5, 0], ["Se", "4e", 0, 0, 0.3117]], "relaxed_in": "r²SCAN", "before_relaxation": {"source": "a calculated one from the Materials Project", "space_group": "I4/mmm", "cell": {"a": 4.065, "c": 17.613}, "sites": [["Th", "4e", 0, 0, 0.1324], ["Ge", "4c", 0, 0.5, 0], ["Se", "4e", 0, 0, 0.3118]]}}, "values": {"formation_energy_eV_per_atom": -1.45, "energy_above_hull_meV_per_atom": 0, "cohesive_energy_eV_per_atom": 5.57, "band_gap_eV": 0.0, "states_at_fermi_level_per_eV_per_atom": 0.16, "unenhanced_sommerfeld_coefficient_mJ_per_K2_per_mol_of_atoms": 0.39, "density_g_per_cm3": 8.76, "volume_Å3_per_atom": 24.25, "magnetic_order": "none", "formation_energy_with_spin_orbit_eV_per_atom": -1.446, "band_gap_with_spin_orbit_eV": 0.0, "states_at_fermi_level_with_spin_orbit_per_eV_per_atom": 0.16, "dimensions_of_bonding": 3, "is_polar": false, "nearest_neighbours_Å": {"Ge–Ge": 2.87, "Th–Se": 3.04}, "neighbours": {"Th": "5 Se (4 at 3.04 and 1 at 3.16 Å) and 4 Ge at 3.09 Å", "Ge": "4 Ge at 2.87 Å and 4 Th at 3.09 Å", "Se": "5 Th (4 at 3.04 and 1 at 3.16 Å) [SeTh₅ square pyramid]"}, "lowest_mixture_of_other_formulas": [{"formula": "ThGe2", "space_group": "Cmmm", "share_of_atoms": 0.5, "formation_energy_eV_per_atom": -0.672, "structure_is_from": "the Materials Project"}, {"formula": "ThSe2", "space_group": "P4/n", "share_of_atoms": 0.5, "formation_energy_eV_per_atom": -2.032, "structure_is_by_analogy": true}], "energy_above_that_mixture_meV_per_atom": -97}, "measured": ["Measured on ThGeSe (P4/nmm): density 8.75 g/cm³ (experimental density).", "Measured on ThGeSe (phase not stated): density 8.91 g/cm³ (tetragonal, calculated from lattice parameters)."], "notes_on_the_results": {"notes": ["Through its 5 Se, Th shares edges with 8 Th, and corners with 4 Th (Th–Se–Th 142°). That count leaves out Ge.", "The ThSe₂ in the mixture lies 10 meV per atom below a measured form, which is in space group Pnma (COD 9009201).", "The relaxed crystal is itself among the listed phases, one from the Materials Project, and the Materials Project or the COD lists a sample in its space group.", "No lower state came from starting with parallel spins.", "It has no gap, as the valence and conduction bands overlap, by at least 0.66 eV.", "With spin–orbit coupling it has no gap, as the valence and conduction bands overlap by at least 0.64 eV. Without it there is none, as they overlap by at least 0.66 eV. The two overlaps come from different k-points, so a change in them needn't all be the coupling's."]}, "run_times": {"relaxation_and_ground_state": ["Our DFT code, r²SCAN single point, 5 runs (6 atoms): from 8 s (243 k-points, light settings) to 14 s (64 k-points, spin-polarised) on 4 vCPUs, summing to 56 s.", "Our DFT code, r²SCAN relaxation (6 atoms, 243 k-points, 6 steps): 14 s on 4 vCPUs (AMD EPYC).", "Our DFT code, r²SCAN single point with band energies, 3 runs (6 atoms, 400 k-points): from 12 s (bands at 67 k-points) to 16 s (bands at 157 k-points) on 4 vCPUs, summing to 43 s.", "Our DFT code, r²SCAN single point with band energies (6 atoms, 400 k-points, bands at 461 k-points): 11 s on 16 vCPUs (AMD EPYC).", "Our DFT code, r²SCAN single point with density of states (6 atoms, 147 k-points, 1,176-point k-mesh for the density of states): 12 s on 4 vCPUs (AMD EPYC).", "Our DFT code, r²SCAN+SOC single point with density of states (6 atoms, 147 k-points, 1,176-point k-mesh for the density of states): 14 s on 16 vCPUs (AMD EPYC).", "Our DFT code, r²SCAN+SOC single point with band energies (6 atoms, 147 k-points, bands at 10 k-points): 16 s on 4 vCPUs (AMD EPYC).", "Together these used 16 vCPU-minutes."]}}